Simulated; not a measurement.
{"formula": "Ca3Ni4As4", "space_group": "Immm", "property": "optical response and colour of a metal", "method": {"name": "r²SCAN", "program": "dft", "known_error": "In our tests on 21 metals, its reflectance near 633 nm missed the measured one by 4 percentage points in the median, but by 19 to 28 in copper, TiN and AuAl₂, and in an earlier test by 38 in VN."}, "notes": ["The spectrum is that of independent particles, without local fields or spin–orbit coupling. The free electrons' damping isn't calculated, but taken as 0.1 eV. The transitions between bands are smeared by 0.1 eV, and their lifetimes, which would smooth peaks and dips, are left out.", "A reflectance is a flat surface's at normal incidence, and the colour is that of its mirror reflection in daylight. They and ε are means over polarisations. The film is free-standing and has that mean ε, and the sunlight is AM1.5G. The sphere is far smaller than the wavelength, and a value for a range is a mean over photon energy.", "The lowest plasmon is taken as the first energy at which ε₁ rises through zero with an ε₂ under 2, or under 5 if that zero is sharp. The strongest peak of energy loss can lie far higher. Over 8 eV ε₁ often grazes zero, so the plasmon can be many eV wide, and another zero could have counted. Its energy hasn't been tested against measurement."], "structure": {"cell": {"a": 4.035, "b": 4.068, "c": 23.695}, "sites": [["Ca", "2a", 0, 0, 0], ["Ca", "4j", 0.5, 0, 0.1495], ["Ni", "4i", 0, 0, 0.2495], ["Ni", "4j", 0.5, 0, 0.4018], ["As", "4i", 0, 0, 0.4442], ["As", "4j", 0.5, 0, 0.3043]], "relaxed_in": "r²SCAN", "starting_structure": "a calculated one from the Open Quantum Materials Database"}, "values": {"unscreened_plasma_energy_of_free_electrons_eV": 3.53, "least_unscreened_plasma_energy_over_polarisations_eV": 3.17, "polarisation_of_plasmon_and_onset": "along a", "lowest_plasmon_eV": 16.27, "interband_onset_eV": null, "reflectance_percent": {"450 nm": 41, "550 nm": 43, "633 nm": 51, "650 nm": 51}, "permittivity_at_633_nm": {"ε1": -2.3, "ε2": 13}, "interband_ε2": {"0.5 eV": 38, "0.75 eV": 22, "1 eV": 16, "1.25 eV": 18, "1.5 eV": 14, "2 eV": 11, "3 eV": 6.2, "5 eV": 7.0}, "plasmonic_quality_−ε1/ε2_at_633_nm": 0.19, "colour_CIELAB": {"L*": 72, "a*": 3, "b*": 4, "C*": 5}, "sunlight_absorbed_by_an_opaque_piece_percent": 50, "daylight_through_a_10_nm_film_percent": 41, "width_of_hyperbolic_range_eV": 0.0, "absorption_of_a_small_sphere_in_water_um2_per_um3": {"400 to 700 nm": 25, "700 to 1350 nm": 8.1}, "mean_interband_ε2_from_800_to_2500_nm": 20}, "ground_state": {"method": "r²SCAN", "program": "dft", "energy_above_hull_meV_per_atom": 1, "magnetic_order": "none"}, "notes_on_the_results": {"notes": ["The free electrons' plasma energy is 3.53 eV (4.1 along a, 3.2 along b and 3.3 along c). The plasmon is given for light polarised along a, where the crystal conducts best. That polarisation's ε₁ first rises through zero at 1.02 eV, but with an ε₂ of 13 that is too damped to count as a plasmon. The lowest zero that is sharp, or has little loss, is the plasmon at 16.27 eV. By axis, the lowest plasmons are: none under 8 eV (a zero at 1.02 eV is too damped) along a, 1.04 eV along b and none under 8 eV (a zero at 3.09 eV is too damped) along c.", "Up to 8 eV, the mean ε₂ of the transitions between bands has local peaks of 7.8 at 4.6 eV and 7.4 at 7.1 eV. For light polarised along a, the ε₂ of the transitions between bands is already over 1 at 0.3 eV, the lowest energy that is looked at, so no onset is given. A clear window, in which it stays under 1 just above the plasmon, is looked for only where the plasmon lies under 5 eV.", "At 633 nm, by axis, ε is −2.0 + 11i along a, 3.8 + 12i along b and −8.9 + 15i along c. Depending on the polarisation, it reflects 48% along a, 40% along b and 63% along c, a contrast of 23 points.", "Between 0.5 and 5 eV, a small sphere of it in water absorbs with its most prominent peak at 2.98 eV, where its cross-section for each volume is 42 μm² per μm³ and ε is −1.4 + 4.1i for the polarisation that absorbs most. The sphere's plasmon needs ε₁ near −3.5 and a small ε₂.", "From 1.03 eV to 3.11 eV, ε₁ is negative for one polarisation and positive for another, and that is the widest of several such stretches. But to count as hyperbolic it has to be larger in size than ε₂ in both, and no such range is 0.05 eV wide. Within that stretch it comes nearest at 1.56 eV, where ε is −0.15 + 15i along a, 7.9 + 9.1i along b and −10 + 18i along c."]}, "run_times": {"this_property": ["r²SCAN single point with independent-particle optics (11 atoms, 324 k-points, 93 empty bands, k·p interpolation between the k-points): 33 min on 4 vCPUs (AMD EPYC 9R45)."]}}